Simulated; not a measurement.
{"formula": "C10H20N2O8", "space_group": "Pc", "property": "electric field gradients and quadrupole couplings", "method": {"name": "r²SCAN+rVV10", "program": "dft", "known_error": "In our tests on 74 crystals, 83 quadrupole couplings of various elements lay typically 10% from the measured ones, and within 25% four times in five, though small ones can be far off."}, "notes": ["The gradients are for atoms at rest. Vzz is the tensor's principal value of largest size. A coupling is the size of eQVzz/h, for the isotope's tabulated quadrupole moment Q (Stone, IAEA, INDC(NDS)-0833, 2021). A site's number counts its element's sites in the structure's order.", "Our tests had no ²H, and no ¹⁴N in a molecule. Where water or a CH₃, NH₃ or NH₄ group turns, a measured coupling is an average, and can be far smaller.", "The remaining notes are on the crystal's structure and ground state.", "In a crystal of molecules, the gap in r²SCAN+rVV10 was typically 35 to 45% narrower than by G₀W₀ in our tests."], "caution": "Some of these results are doubtful; see the notes after them.", "structure": {"cell": {"a": 8.987, "b": 6.738, "c": 11.376, "beta": 114.3}, "sites": [["C", "2a", 0, -0.0005, 0], ["C", "2a", 0.049, 0.2806, 0.1567], ["C", "2a", 0.1986, 0.2071, 0.2715], ["C", "2a", 0.393, 0.2636, 0.675], ["C", "2a", 0.4873, 0.1051, 0.6403], ["C", "2a", 0.5599, 0.4769, 0.1359], ["C", "2a", 0.6551, 0.3646, 0.602], ["C", "2a", 0.7704, 0.2197, 0.985], ["C", "2a", 0.8993, 0.1815, 0.4403], ["C", "2a", 0.9275, 0.1193, 0.0792], ["H", "2a", -0.0114, 0.3873, 0.1956], ["H", "2a", 0.004, 0.0955, 0.9241], ["H", "2a", 0.0912, 0.3637, 0.0939], ["H", "2a", 0.1246, 0.0444, 0.5613], ["H", "2a", 0.2273, 0.4426, 0.8757], ["H", "2a", 0.2207, 0.2139, 0.8856], ["H", "2a", 0.2856, 0.3124, 0.591], ["H", "2a", 0.3554, 0.2064, 0.7482], ["H", "2a", 0.4077, 0.0196, 0.0928], ["H", "2a", 0.4309, 0.4555, 0.2536], ["H", "2a", 0.4561, 0.4227, 0.0517], ["H", "2a", 0.4567, 0.2232, 0.4614], ["H", "2a", 0.5903, 0.0502, 0.7255], ["H", "2a", 0.6025, 0.4027, 0.8125], ["H", "2a", 0.6183, 0.0708, 0.5305], ["H", "2a", 0.6393, 0.3523, 0.1829], ["H", "2a", 0.6931, 0.4187, 0.5285], ["H", "2a", 0.7623, 0.3178, 0.6863], ["H", "2a", 0.9185, 0.464, 0.4293], ["H", "2a", 0.9941, 0.0412, 0.7296], ["O", "2a", 0.1954, 0.3361, 0.9184], ["O", "2a", 0.2054, 0.033, 0.3116], ["O", "2a", 0.3119, 0.3342, 0.3243], ["O", "2a", 0.6357, 0.1733, 0.983], ["O", "2a", 0.7509, 0.1814, 0.385], ["O", "2a", 0.7894, 0.3511, 0.9115], ["O", "2a", 0.8875, 0.0065, 0.6619], ["O", "2a", 0.9898, 0.3434, 0.4557], ["N", "2a", 0.4976, 0.4406, 0.7284], ["N", "2a", 0.5527, 0.1853, 0.5494]], "relaxed_in": "r²SCAN+rVV10", "starting_structure": "a measured one from the Crystallography Open Database"}, "values": {"sites": {"C1": {"Vzz_1e21_V_per_m2": -0.96, "asymmetry": 0.89}, "C2": {"Vzz_1e21_V_per_m2": -0.86, "asymmetry": 0.93}, "C3": {"Vzz_1e21_V_per_m2": 4.09, "asymmetry": 0.35}, "C4": {"Vzz_1e21_V_per_m2": 3.45, "asymmetry": 0.35}, "C5": {"Vzz_1e21_V_per_m2": 3.39, "asymmetry": 0.38}, "C6": {"Vzz_1e21_V_per_m2": 3.73, "asymmetry": 0.38}, "C7": {"Vzz_1e21_V_per_m2": 3.59, "asymmetry": 0.37}, "C8": {"Vzz_1e21_V_per_m2": 3.91, "asymmetry": 0.37}, "C9": {"Vzz_1e21_V_per_m2": 3.91, "asymmetry": 0.86}, "C10": {"Vzz_1e21_V_per_m2": 2.87, "asymmetry": 0.26}, "H1": {"Vzz_1e21_V_per_m2": 2.7, "asymmetry": 0.06, "isotope": "2H", "quadrupole_coupling_size_MHz": 0.187, "highest_NQR_line_MHz": 0.143}, "H2": {"Vzz_1e21_V_per_m2": 2.72, "asymmetry": 0.02, "isotope": "2H", "quadrupole_coupling_size_MHz": 0.188, "highest_NQR_line_MHz": 0.142}, "H3": {"Vzz_1e21_V_per_m2": 2.68, "asymmetry": 0.05, "isotope": "2H", "quadrupole_coupling_size_MHz": 0.185, "highest_NQR_line_MHz": 0.141}, "H4": {"Vzz_1e21_V_per_m2": 2.82, "asymmetry": 0.05, "isotope": "2H", "quadrupole_coupling_size_MHz": 0.195, "highest_NQR_line_MHz": 0.149}, "H5": {"Vzz_1e21_V_per_m2": 3.79, "asymmetry": 0.11, "isotope": "2H", "quadrupole_coupling_size_MHz": 0.262, "highest_NQR_line_MHz": 0.204}, "H6": {"Vzz_1e21_V_per_m2": 3.95, "asymmetry": 0.12, "isotope": "2H", "quadrupole_coupling_size_MHz": 0.273, "highest_NQR_line_MHz": 0.213}, "H7": {"Vzz_1e21_V_per_m2": 2.57, "asymmetry": 0.07, "isotope": "2H", "quadrupole_coupling_size_MHz": 0.177, "highest_NQR_line_MHz": 0.136}, "H8": {"Vzz_1e21_V_per_m2": 2.66, "asymmetry": 0.07, "isotope": "2H", "quadrupole_coupling_size_MHz": 0.184, "highest_NQR_line_MHz": 0.141}, "H9": {"Vzz_1e21_V_per_m2": 2.69, "asymmetry": 0.06, "isotope": "2H", "quadrupole_coupling_size_MHz": 0.186, "highest_NQR_line_MHz": 0.142}, "H10": {"Vzz_1e21_V_per_m2": 2.56, "asymmetry": 0.03, "isotope": "2H", "quadrupole_coupling_size_MHz": 0.177, "highest_NQR_line_MHz": 0.134}, "H11": {"Vzz_1e21_V_per_m2": 2.59, "asymmetry": 0.05, "isotope": "2H", "quadrupole_coupling_size_MHz": 0.179, "highest_NQR_line_MHz": 0.137}, "H12": {"Vzz_1e21_V_per_m2": 2.16, "asymmetry": 0.04, "isotope": "2H", "quadrupole_coupling_size_MHz": 0.149, "highest_NQR_line_MHz": 0.113}, "H13": {"Vzz_1e21_V_per_m2": 2.55, "asymmetry": 0.05, "isotope": "2H", "quadrupole_coupling_size_MHz": 0.176, "highest_NQR_line_MHz": 0.134}, "H14": {"Vzz_1e21_V_per_m2": 1.87, "asymmetry": 0.03, "isotope": "2H", "quadrupole_coupling_size_MHz": 0.129, "highest_NQR_line_MHz": 0.098}, "H15": {"Vzz_1e21_V_per_m2": 2.32, "asymmetry": 0.03, "isotope": "2H", "quadrupole_coupling_size_MHz": 0.161, "highest_NQR_line_MHz": 0.122}, "H16": {"Vzz_1e21_V_per_m2": 2.65, "asymmetry": 0.05, "isotope": "2H", "quadrupole_coupling_size_MHz": 0.183, "highest_NQR_line_MHz": 0.14}, "H17": {"Vzz_1e21_V_per_m2": 2.67, "asymmetry": 0.06, "isotope": "2H", "quadrupole_coupling_size_MHz": 0.184, "highest_NQR_line_MHz": 0.141}, "H18": {"Vzz_1e21_V_per_m2": 2.66, "asymmetry": 0.07, "isotope": "2H", "quadrupole_coupling_size_MHz": 0.184, "highest_NQR_line_MHz": 0.141}, "H19": {"Vzz_1e21_V_per_m2": 2.67, "asymmetry": 0.11, "isotope": "2H", "quadrupole_coupling_size_MHz": 0.185, "highest_NQR_line_MHz": 0.144}, "H20": {"Vzz_1e21_V_per_m2": 3.5, "asymmetry": 0.16, "isotope": "2H", "quadrupole_coupling_size_MHz": 0.242, "highest_NQR_line_MHz": 0.191}, "O1": {"Vzz_1e21_V_per_m2": -14.1, "asymmetry": 0.84, "isotope": "17O", "quadrupole_coupling_size_MHz": 8.72, "highest_NQR_line_MHz": 2.37}, "O2": {"Vzz_1e21_V_per_m2": -13.2, "asymmetry": 0.44, "isotope": "17O", "quadrupole_coupling_size_MHz": 8.18, "highest_NQR_line_MHz": 2.37}, "O3": {"Vzz_1e21_V_per_m2": -11.7, "asymmetry": 0.74, "isotope": "17O", "quadrupole_coupling_size_MHz": 7.24, "highest_NQR_line_MHz": 2.0}, "O4": {"Vzz_1e21_V_per_m2": -12.9, "asymmetry": 0.37, "isotope": "17O", "quadrupole_coupling_size_MHz": 8.01, "highest_NQR_line_MHz": 2.34}, "O5": {"Vzz_1e21_V_per_m2": -14.4, "asymmetry": 0.11, "isotope": "17O", "quadrupole_coupling_size_MHz": 8.92, "highest_NQR_line_MHz": 2.67}, "O6": {"Vzz_1e21_V_per_m2": -10.8, "asymmetry": 0.93, "isotope": "17O", "quadrupole_coupling_size_MHz": 6.67, "highest_NQR_line_MHz": 1.79}, "O7": {"Vzz_1e21_V_per_m2": -16.6, "asymmetry": 0.89, "isotope": "17O", "quadrupole_coupling_size_MHz": 10.3, "highest_NQR_line_MHz": 2.76}, "O8": {"Vzz_1e21_V_per_m2": 12.4, "asymmetry": 0.3, "isotope": "17O", "quadrupole_coupling_size_MHz": 7.7, "highest_NQR_line_MHz": 2.27}, "N1": {"Vzz_1e21_V_per_m2": -3.18, "asymmetry": 0.75, "Vzz_axis": "at 52° to the line to its nearest atom, an H", "isotope": "14N", "quadrupole_coupling_size_MHz": 1.57, "highest_NQR_line_MHz": 1.47}, "N2": {"Vzz_1e21_V_per_m2": -3.18, "asymmetry": 0.87, "Vzz_axis": "at 34° to the line to its nearest atom, an H", "isotope": "14N", "quadrupole_coupling_size_MHz": 1.57, "highest_NQR_line_MHz": 1.52}}}, "ground_state": {"method": "r²SCAN+rVV10", "program": "dft", "energy_above_hull_meV_per_atom": 127, "magnetic_order": "none"}, "notes_on_the_results": {"notes": ["By Löwdin's projections, N1's p orbital along the axis of Vzz holds 1.43 electrons, and the two across it 1.27 each on average; N2's p orbital along the axis of Vzz holds 1.43 electrons, and the two across it 1.26 each on average. These counts move charge from anions to cations, so they compare only between sites with like neighbours, and to about 0.03 electron. In our tests an imbalance of under 0.2 electron followed the gradient poorly.", "Where the asymmetry is near 1, Vzz's sign and axis say little."]}, "run_times": {"this_property": ["r²SCAN+rVV10 single point with electric field gradients (80 atoms, 72 k-points): 72 s on 16 vCPUs (Intel Xeon).", "r²SCAN+rVV10 single point (80 atoms, 72 k-points): 74 s on 16 vCPUs (Intel Xeon).", "Together these used 39 vCPU-minutes."]}}